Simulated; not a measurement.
{"formula": "Fe2NiP", "space_group": "I-4", "property": "plasma frequency and Fermi velocity", "method": {"name": "r²SCAN", "program": "The DFT code and BoltzTraP2 26.3.1", "known_error": "In our tests on 28 metals, its plasma frequencies missed the measured ones by 13% in the median and were mostly too high, most of all in the magnets Fe and FeSn, at 1.7 and 2.6 times the measured."}, "notes": ["BoltzTraP2 interpolated the bands from 404 irreducible k-points. The sums over the Fermi surface are at 300 K, without spin–orbit coupling. The plasma frequency is Drude's, unscreened. All electrons are taken to have one mean free path λ, which isn't calculated. Correlations that make electrons heavier are left out.", "These are the figures of the magnetic order that is given, and can change much with that order.", "The remaining notes are on the crystal's structure and ground state.", "A crystal with this formula and space group has been made, but this one began from another, predicted structure, and needn't have the same arrangement of atoms.", "r²SCAN puts the magnetic metals Cr, Fe and Co too low in energy beside many of their compounds, so one that has been made can seem unstable, most of all where that element is among its competing phases.", "r²SCAN can give a metal moments that are too large, or that the real one lacks, and can choose the wrong order."], "values": {"plasma_frequency_eV": 2.24, "rms_fermi_velocity_1e5_m_per_s": 2.14, "resistivity_times_mean_free_path_1e-16_ohm_m2": 26.5, "lowest_plasma_frequency_eV": 1.75, "highest_plasma_frequency_eV": 2.99, "resistivity_times_mean_free_path_along_best_axis_1e-16_ohm_m2": 17.2, "resistivity_times_mean_free_path_along_worst_axis_1e-16_ohm_m2": 36.3, "spin_polarisation_of_current_percent": 63}, "structure": {"cell": {"a": 9.079, "c": 4.375}, "sites": [["Fe", "8g", 0.0841, 0.1012, 0.2211], ["Fe", "8g", 0.1849, 0.2157, 0.7442], ["Ni", "8g", 0.021, 0.6368, 0.0079], ["P", "8g", 0.0309, 0.7096, 0.5103]], "relaxed_in": "r²SCAN", "starting_structure": "a calculated one from the Alexandria database"}, "ground_state": {"method": "r²SCAN", "program": "dft", "energy_above_hull_meV_per_atom": 26, "magnetic_order": "ferromagnetic"}, "notes_on_the_results": {"notes": ["The plasma frequency is 1.75 eV in the ab plane and 2.99 along c, with a root mean square of 2.24.", "The resistivity times λ is 36.3 × 10⁻¹⁶ Ω m² in the ab plane and 17.2 along c, with a harmonic mean of 26.5.", "The mean plasma frequency is 2.02 eV for the majority spin and 0.96 eV for the minority spin, which add in squares. In these sums the two spins have 0.15 and 0.32 states per eV and atom, with root-mean-square velocities of 3.39 and 1.12 × 10⁵ m/s. With one relaxation time, the current's spin polarisation is 63%, in favour of the majority spin.", "The remaining notes are on the crystal's structure and ground state.", "Another structure of this formula, one from the Materials Project in space group I-4 too but with its atoms arranged differently, lies 7 meV per atom below the crystal."]}, "run_times": {"this_property": ["r²SCAN single point with band energies, 8 runs (16 atoms, 648 k-points, spin-polarised): from 32 s (bands at 56 k-points) to 1.9 min (bands at 160 k-points) on 16 vCPUs, summing to 11 min.", "BoltzTraP2, band interpolation and Boltzmann transport, 3 runs (16 atoms, 18 bands): from 6 s (56 irreducible k-points) to 7 s (168 irreducible k-points) on 4 vCPUs (Intel Xeon), summing to 19 s.", "Together these used 2.9 vCPU-hours."]}}